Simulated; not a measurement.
{"formula": "BaCu2O4", "space_group": "I4_1/a", "property": "quasiparticle band gap", "method": {"name": "G₀W₀ from r²SCAN with the DFT code's correction for the incomplete basis, without phonons or spin–orbit coupling, but for the values that name the coupling", "program": "The DFT code, with the basis correction from", "known_error": "In our tests on 40 compounds of Cu, G₀W₀ from r²SCAN with the basis correction and the self-energy's diagonal alone missed 26 measured band gaps by 0.3 eV on average (by 14% in the median) and by 0.8 at worst, and was too wide in 6 and too narrow in 20. It lay from 0.19 eV below to 0.78 eV above the 14 measured optical gaps, which excitons can lower, and differed from them by 7% in the median. Spin–orbit coupling was included in those tests."}, "notes": ["For the gap with spin–orbit coupling, each band edge is moved as the coupling moves it in r²SCAN.", "Coordinates of k are in the reciprocal axes of the conventional cell."], "caution": "Some of these results are doubtful; see the notes after them.", "structure": {"origin_choice": 2, "cell": {"a": 6.27, "c": 9.456}, "sites": [["Ba", "4a", 0, 0.25, 0.125], ["Cu", "8d", 0, 0, 0.5], ["O", "16f", 0.1462, 0.0058, 0.6682]], "relaxed_in": "r²SCAN", "starting_structure": "a calculated one, made by putting other elements into a structure from the Materials Project or the Crystallography Open Database and relaxing it with the learned potential PET-OMat"}, "values": {"band_gap_eV": 1.72, "gap_type": "indirect, but nearly direct", "valence_top_at": "Γ", "conduction_bottom_at": "near k = (0.33, 0.33, 0)", "least_direct_gap_eV": 1.75, "least_direct_gap_at": "Γ", "numerical_error_eV": 0.25, "quasiparticle_weight_at_valence_top": 0.63, "quasiparticle_weight_at_conduction_bottom": 0.65, "gap_between_the_same_states_in_r²SCAN_eV": 1.03, "gap_between_the_same_states_with_bare_exchange_eV": null, "band_gap_with_spin_orbit_eV": 1.72, "least_direct_gap_with_spin_orbit_eV": 1.74}, "ground_state": {"method": "r²SCAN", "program": "dft", "energy_above_hull_meV_per_atom": 42, "band_gap_eV": 1.01, "magnetic_order": "none"}, "notes_on_the_results": {"notes": ["Other k-points, in another valley or along a flat band, lie so near an edge in energy that whether the gap is direct is too close to tell. Taken at face value, the valence band is 0.01 eV lower at a point near k = (0.33, 0.6, 0) than at Γ, and the conduction band is 0.01 eV higher at a point near k = (0.4, 0, 0) than at a point near k = (0.33, 0.33, 0).", "In r²SCAN the valence-band top is at a point near k = (0.33, 0.57, 0), where G₀W₀'s band is too near its own top to tell which is higher.", "On 64 k-points, with the screening and the empty bands cut off at 100 eV, G₀W₀'s gap is an unconverged 1.87 eV between the final edge states. Extrapolating the mesh, from 27 and 64 points, changes that by −0.01 eV. The DFT code's own correction for the incomplete basis, taken from two further runs on that finer mesh, one without it and one with it and with the program's own choice of bands and screening cutoff, changes it by −0.14 eV. An edge lies between the mesh's points, where the correction is interpolated. The numerical error is about ±0.25 eV, mostly from the basis. The basis's share of that error isn't measured for this crystal, but is taken as 40% of the correction, and at least 0.25 eV.", "An edge lies at a k-point that only the coarser mesh has, so the gap with bare exchange isn't given.", "The compact d levels of Cu converge very slowly with the basis in GW, so where they form a band edge, the gap rests on the DFT code's correction for that basis, and may be off by a few tenths of an eV.", "Spin–orbit coupling changes r²SCAN's gap by under 0.02 eV.", "As is usual, this G₀W₀ takes only the self-energy's diagonal, and linearises the quasiparticle equation. The weights Z are from the runs without the basis correction.", "The DFT code gives the quasiparticle levels and their correction for the basis, and our own scripts extrapolate them in k-points and interpolate them onto a denser mesh of k-points.", "The remaining notes are on the crystal's structure and ground state.", "The crystal lies 42 meV per atom above another structure of this formula, one from our own calculations in space group Cmmm."]}, "run_times": {"this_property": ["G₀W₀@r²SCAN quasiparticle energies with their ground state (14 atoms, 3×3×3 k-mesh, 494 bands, 100 eV screening cutoff): 27 s on 4 vCPUs (Intel Xeon).", "G₀W₀@r²SCAN quasiparticle energies with their ground state (14 atoms, 4×4×4 k-mesh, 494 bands, 100 eV screening cutoff): 13 s on 16 vCPUs (AMD EPYC).", "r²SCAN single point with band energies, 2 runs (14 atoms, 4×4×4 k-mesh): 6 s (bands at 13 k-points) and 7 s (bands at 5 k-points) on 4 vCPUs (Intel Xeon).", "G₀W₀@r²SCAN quasiparticle energies without the basis correction, with their ground state (14 atoms, 4×4×4 k-mesh, 494 bands, 100 eV screening cutoff): 2.4 min on 4 vCPUs (Intel Xeon).", "G₀W₀@r²SCAN quasiparticle energies with the basis correction, with their ground state (14 atoms, 4×4×4 k-mesh, 336 bands, 100 eV screening cutoff): 2.3 min on 4 vCPUs (Intel Xeon).", "r²SCAN+SOC single point with band energies (14 atoms, 4×4×4 k-mesh, with a search for the band edges over many further k-points): 6 s on 16 vCPUs (AMD EPYC).", "Together these used 27 vCPU-minutes."]}}